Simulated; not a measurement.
{"title": "FNO breaking the Si–O back bond of (*O)₃SiF, on α-cristobalite SiO₂(101) with 4.9 single silanols per nm²", "sort": "cleavage of a back bond", "process": "chemical etching, by neutral molecules or atoms in a vacuum, with no ions, light or solvent", "equation": "(*O)₃SiF + FNO(g) → (*O)₂SiF₂ + *ONO", "notation": "A star marks an atom that is bound to the rest of the solid, a dot a dangling bond, and (g) one molecule or atom in the gas.", "surface": "α-cristobalite SiO₂(101) with 4.9 single silanols per nm². On the reacting Si atom, F took the place of OH.", "molecules": ["FNO, nitrosyl fluoride"], "series": [{"series": "A molecule breaks one of a surface atom's bonds (the proton's relay: none; the surface: α-cristobalite SiO₂(101) with 4.9 single silanols per nm²; the site: 1; the bond: to *O (a back bond); the atom's end groups: F; the atom's bonds to the solid: 3)", "what_changes": "the etchant", "here": "FNO"}, {"series": "A molecule breaks one of a surface atom's bonds (the etchant: FNO; the proton's relay: none; the atom's end groups: F; the atom's bonds to the solid: 3; the kind of bond: one to the solid)", "what_changes": "the surface and its site, and where an atom has unlike bonds the one that breaks", "here": "α-cristobalite SiO₂(101) with 4.9 single silanols per nm²; site 1; (*O)₃SiF; bond to *O (a back bond)"}, {"series": "A molecule breaks one of a surface atom's bonds (the etchant: FNO; the proton's relay: none; the surface: α-cristobalite SiO₂(101) with 4.9 single silanols per nm²; the site: 1; the atom's end groups at first: F; the kind of bond: one to the solid; the earlier steps' gas: HF)", "what_changes": "the number of earlier steps on that atom", "here": "0, (*O)₃SiF, bond to *O (a back bond)"}], "method": {"slab": "The slab was cut from the bulk crystal, with two sheets of tetrahedra. Its lowest layers are held at the bulk's places, and their cut bonds are capped with H. Its top was annealed with the learned potential PET-MAD-S 1.6, and r²SCAN+rVV10 then chose among several forms. For this record DFT relaxed all but the 40 held atoms of the slab's 111 (Si₃₂H₁₅O₆₃F), in a periodic cell of 12.86 by 12.86 Å at 99° (1.63 nm²) that is 25 Å high.", "dft": "Plane-wave PAW DFT, with a cutoff of 570 eV (around which the plane waves fade out), the Γ point alone, Gaussian smearing of 0.01 eV and a dipole correction. Each gas is one molecule in a box, at the same cutoff. Structures were converged on r²SCAN+rVV10's own forces, to 0.03 eV/Å unless a doubt says otherwise, by our optimiser, in which a learned potential only chooses the next point. Each energy is then a single point with a search for lower electronic states, magnetic ones included. The values in HSE06-D3(BJ), rev-vdW-DF2, RPBE and ωB97M-V are such single points on r²SCAN+rVV10's structures, and not those methods' own minima or saddles. RPBE has no dispersion term, so can put a state that dispersion binds, as it does a large adsorbed molecule, far too high.", "search": "Paths were searched with the potential PET-MAD (PET-MAD-S 1.6, learned from r²SCAN without spin), with D3(BJ) added. From 3 choices of reacting atoms it relaxed 173 poses with the bonds half made, tried to climb from 23 of them to saddles, and drove the bonds from 16 other starts, and found 15 paths, repeats included. 5 of the lowest paths were then tried in DFT. Each saddle has a negative curvature in DFT, and was followed down on both sides. A lower path, or another reaction altogether, may exist. Any barrier between the gas and the path's start wasn't searched for in DFT. Beside those counts, a second search from 37 new starts, with another learned potential, offered DFT two further paths. Paths that begin after some other reaction were refused. That was so for 9 of the first search's tries, so another reaction may come first. The lowest product was also sought by a second search, from new starts. ", "clusters": "A value “on a cluster” is the slab's in ωB97M-V, plus the named method's less ωB97M-V's on H5F2NO4Si2, which is cut from each structure around the reacting atoms, with H on its 5 cut bonds. A gas is its own cluster. Those runs are the DFT code's, all-electron and scalar-relativistic, with the functionals in x2c-TZVPPall with added diffuse functions, and with no counterpoise correction. CCSD(T) is on restricted Hartree–Fock orbitals, with a frozen core and frozen natural orbitals, in x2c-TZVPPall, and MP2 adds the step to x2c-QZVPPall with diffuse functions, without extrapolating. Whatever the cluster leaves out, such as most of a molecule's binding by dispersion, stays the hybrid's. As a test of the cut, the change from r²SCAN+rVV10 to ωB97M-V in the barrier differs by 0.01 eV between cluster and slab, or 1% of that value.", "zero_point_terms": "They are harmonic, from the vibrations of 10 atoms at and around the reacting bonds, with all the others held.", "warnings": "The optimiser's points go through the program's interface for dynamics, which can warn of a trajectory's energy whenever the search jumps to an unrelated structure. A real change of electronic state at a given structure shows against its single point, and is then listed as a doubt."}, "known_errors": ["Where 17 saddles from the same search were set against experiments, mostly for small molecules on silicon and metals, r²SCAN+rVV10's energy from the gas was off by 0.38 eV on average (70% of their mean size), and too low in 16. Against seven measured activation energies of eliminations from silanes, halodisilanes and germanes in the gas, r²SCAN+rVV10 with zero-point terms was off by 0.18 eV on average (8%), and missed our mark on the changes between like reactions (0.28 eV off, or about 100% of their mean size). On those molecules ωB97M-V (7%) and CCSD(T) (5%) met our marks. The highest step of one atom's removal didn't predict the measured activation energies of eight whole etches of Si and SiO₂, and missed our mark. Three of those, all by halogens or their atoms, had a stage for which no path to a stable product was found, and the other five were off by 0.8 eV on average (about 80%).", "In a random 44 steps with a whole barrier, a harder search from another seed moved that by a mean 0.04 eV (3%), and lowered no highest saddle by over 0.05 eV, but in two it found only a barrier 0.3 or 0.5 eV (5 or 48%) higher. Of eight with a partial or stray path, it lowered one by 1.05 eV (75% of those barriers' mean). Of 11 with no barrier, it gave a saddle in one. ", "Energies are electronic ones, extrapolated to no smearing, with no zero-point, thermal or entropy terms and no spin–orbit coupling. They hold for this slab and coverage, and the slab's size wasn't varied for this case."], "doubts": ["In this step both of the molecule's halves form new bonds. A step in which one atom is taken and the rest escapes as a radical wasn't searched, and may be easier."], "reacting_bonds": {"mechanism_searched": "The reacting Si atom gains F, and the O atom from which it parts gains NO.", "site_and_mechanism": "directly", "bonds_to_form": ["Si81–F112", "O85–N113"], "bonds_to_break": ["F112–N113", "Si81–O85"]}, "outcome": "Two saddles were found on the path. ", "values": [{"quantity": "barrier", "definition": "The energy of saddle 2 less that of the adsorbed complex. It's the path's largest rise from a minimum to a later saddle. The path itself starts 0.08 eV above the latter, and no barrier between those two was calculated. Each method takes its own largest such value, among the sound states that it calculated, so in CCSD(T) on a cluster and HSE06-D3(BJ) it's from the adsorbed complex to saddle 1.", "eV": {"r²SCAN+rVV10": 0.67, "CCSD(T) on a cluster": 0.81, "HSE06-D3(BJ)": 0.85, "rev-vdW-DF2": 0.82, "RPBE": 1.24, "ωB97M-V": 0.75}, "agreement": "The slab's 4 methods with dispersion span 0.18 eV, or 27% of r²SCAN+rVV10's value.", "zero_point_term_to_add_eV": {"r²SCAN+rVV10": 0.0}}, {"quantity": "saddle's energy from the gas", "definition": "The energy of saddle 2 less that of the reactants apart. It's negative where the saddle lies below the gas's level. Each method takes its own largest such value, among the sound states that it calculated, so in CCSD(T) on a cluster and HSE06-D3(BJ) it's from the reactants apart to saddle 1.", "eV": {"r²SCAN+rVV10": 0.16, "CCSD(T) on a cluster": 0.33, "HSE06-D3(BJ)": 0.44, "rev-vdW-DF2": 0.37, "RPBE": 1.11, "ωB97M-V": 0.29}, "agreement": "The slab's 4 methods with dispersion agree on the sign, and span 0.28 eV, or 175% of r²SCAN+rVV10's value. RPBE, without dispersion, has the same sign as r²SCAN+rVV10.", "zero_point_term_to_add_eV": {"r²SCAN+rVV10": 0.04}}, {"quantity": "reverse barrier", "definition": "The energy of saddle 1 less that of intermediate 2. It's the largest such rise on the way back from the path's end. Each method takes its own largest such value, among the sound states that it calculated, so in CCSD(T) on a cluster and HSE06-D3(BJ) it's from the path's end to saddle 1; and in RPBE it's from the path's end to saddle 2.", "eV": {"r²SCAN+rVV10": 0.06, "CCSD(T) on a cluster": 0.13, "HSE06-D3(BJ)": 0.07, "rev-vdW-DF2": 0.0, "RPBE": 0.03, "ωB97M-V": 0.04}, "agreement": "The slab's 4 methods with dispersion span 0.07 eV.", "zero_point_term_to_add_eV": {"r²SCAN+rVV10": -0.02}}, {"quantity": "largest rise", "definition": "Each method's own largest rise from one state to a later one, between the reactants and the products, among the states that it calculated. In r²SCAN+rVV10 it's from the adsorbed complex to saddle 2.", "eV": {"r²SCAN+rVV10": 0.67, "CCSD(T) on a cluster": 0.81, "HSE06-D3(BJ)": 0.85, "rev-vdW-DF2": 0.82, "RPBE": 1.24, "ωB97M-V": 0.75}, "agreement": "The slab's 4 methods with dispersion span 0.18 eV, or 27% of r²SCAN+rVV10's value.", "zero_point_term_to_add_eV": {"r²SCAN+rVV10": 0.0}}, {"quantity": "adsorption energy", "definition": "The energy of the adsorbed complex less that of the reactants apart. It's negative where the gas binds, before it reacts. Only places near the reacting sites were searched.", "eV": {"r²SCAN+rVV10": -0.51, "CCSD(T) on a cluster": -0.49, "HSE06-D3(BJ)": -0.41, "rev-vdW-DF2": -0.45, "RPBE": -0.13, "ωB97M-V": -0.46}, "agreement": "The slab's 4 methods with dispersion agree on the sign, and span 0.10 eV, or 20% of r²SCAN+rVV10's value. RPBE, without dispersion, has the same sign as r²SCAN+rVV10.", "zero_point_term_to_add_eV": {"r²SCAN+rVV10": 0.05}}, {"quantity": "reaction energy", "definition": "The energy of the path's end less that of the reactants apart. It's negative where the step releases energy. The product is the minimum in which this path ends, and may not be the lowest.", "eV": {"r²SCAN+rVV10": 0.16, "CCSD(T) on a cluster": 0.2, "HSE06-D3(BJ)": 0.37, "rev-vdW-DF2": 0.37, "RPBE": 1.08, "ωB97M-V": 0.25}, "agreement": "The slab's 4 methods with dispersion agree on the sign, and span 0.21 eV, or 131% of r²SCAN+rVV10's value. RPBE, without dispersion, has the same sign as r²SCAN+rVV10.", "zero_point_term_to_add_eV": {"r²SCAN+rVV10": 0.04}}], "rate_constants": {"about": "log₁₀ of rates in s⁻¹ over one saddle at one site, by harmonic transition-state theory. Each takes its method's energies, and r²SCAN+rVV10's quantum vibrations of the atoms that the zero-point terms cover, with those under 50 cm⁻¹ raised to that. The spread is that of the methods with dispersion. It isn't the whole error, since tunnelling, other paths, anharmonic motion and the other atoms' entropy are left out. None is given where a barrier is too low for the theory, or from a molecule that the method binds by under 3kT. They haven't been checked against measurements, and aren't rates of growth or etching.", "tables": [{"of": "From the gas over saddle 2. It's for a free site and an ideal gas at 1 Torr, and holds while adsorbed molecules mostly desorb again. None is given where they would mostly fill the site. In CCSD(T) on a cluster another of the path's rises is larger, so there the step can be slower than this.", "rates": [{"celsius": 25, "log10_per_second": {"r²SCAN+rVV10": -3.2, "CCSD(T) on a cluster": -4.3, "HSE06-D3(BJ)": -7.5, "rev-vdW-DF2": -6.6, "RPBE": -19.2, "ωB97M-V": -5.2}, "spread_in_decades": 4.3}, {"celsius": 250, "log10_per_second": {"r²SCAN+rVV10": -1.5, "CCSD(T) on a cluster": -2.2, "HSE06-D3(BJ)": -4.0, "rev-vdW-DF2": -3.5, "RPBE": -10.7, "ωB97M-V": -2.7}, "spread_in_decades": 2.5}, {"celsius": 600, "log10_per_second": {"r²SCAN+rVV10": -0.5, "CCSD(T) on a cluster": -0.9, "HSE06-D3(BJ)": -2.0, "rev-vdW-DF2": -1.7, "RPBE": -6.0, "ωB97M-V": -1.2}, "spread_in_decades": 1.5}]}, {"of": "From the adsorbed complex over saddle 2. The molecule can desorb instead, so this doesn't rank gases by how readily they react. In CCSD(T) on a cluster another of the path's rises is larger, so there the step can be slower than this.", "rates": [{"celsius": 25, "log10_per_second": {"r²SCAN+rVV10": 0.1, "CCSD(T) on a cluster": -0.7, "HSE06-D3(BJ)": -2.6, "rev-vdW-DF2": -2.4, "RPBE": -9.5, "ωB97M-V": -1.2}, "spread_in_decades": 2.7}, {"celsius": 250, "log10_per_second": {"r²SCAN+rVV10": 4.9, "CCSD(T) on a cluster": 4.5, "HSE06-D3(BJ)": 3.4, "rev-vdW-DF2": 3.5, "RPBE": null, "ωB97M-V": 4.2}, "spread_in_decades": 1.5}, {"celsius": 600, "log10_per_second": {"r²SCAN+rVV10": 7.5, "CCSD(T) on a cluster": 7.2, "HSE06-D3(BJ)": 6.6, "rev-vdW-DF2": 6.6, "RPBE": null, "ωB97M-V": 7.1}, "spread_in_decades": 0.9}]}, {"of": "Backwards from intermediate 2 over saddle 1.", "rates": [{"celsius": 25, "log10_per_second": {"r²SCAN+rVV10": 11.8, "CCSD(T) on a cluster": 11.1, "HSE06-D3(BJ)": null, "rev-vdW-DF2": null, "RPBE": null, "ωB97M-V": null}}, {"celsius": 250, "log10_per_second": {"r²SCAN+rVV10": null, "CCSD(T) on a cluster": 11.8, "HSE06-D3(BJ)": null, "rev-vdW-DF2": null, "RPBE": null, "ωB97M-V": null}}, {"celsius": 600, "log10_per_second": {"r²SCAN+rVV10": null, "CCSD(T) on a cluster": 12.2, "HSE06-D3(BJ)": null, "rev-vdW-DF2": null, "RPBE": null, "ωB97M-V": null}}]}]}, "notes": ["Where two minima follow each other on the path, the saddle between them wasn't located. They can differ in conformation or in bonding.", "No saddle was located between the path's start and intermediate 1. But a chain of 26 DFT points joins them, in steps of at most 0.45 Å for an atom and 0.15 Å for a bond, and in r²SCAN+rVV10 its top lies at +0.15 eV, against +0.16 eV for saddle 2.", "A separate search over sites and conformers found no product of this equation alone that lies more than 0.05 eV below this path's."], "states": {"about": "All of these are r²SCAN+rVV10's, unless a key names another method. An atom's number is its place in the cell, and a bonded neighbour is any atom within about 1.3 times the sum of the covalent radii, which at a saddle can be a mere contact. Energies count from the surface before the step, with any arriving gas far away. An imaginary wavenumber is from DFT's curvature along a direction that the optimiser's model gave, so its size is a lower limit. Stiff vibrations are the harmonic ones above 1300 cm⁻¹, of the atoms around the reacting bonds alone. A slab's gap and edges are those of the whole thin slab at its k-points, surface states and underside included, so they aren't the material's own. Where a molecule has no bound empty level, its LUMO is a state of its box. The dipole is the whole cell's, and is positive where its positive end is on top.", "in_order": [{"state": "the surface before the step", "is": "a minimum", "lengths_Å": {"Si81–O85": 1.61}, "stiff_vibrations_per_cm": [3755], "bonded_neighbours_Å": {"Si81": "F111 1.57, O85 1.61, O57 1.61, O78 1.61", "O85": "Si81 1.61, Si61 1.61"}, "bader_charges_e": {"Si81": 3.37, "O85": -1.68}, "gap_eV": {"r²SCAN+rVV10": 6.7, "HSE06-D3(BJ)": 7.77}, "band_edges_from_the_vacuum_eV": {"r²SCAN+rVV10": {"highest_filled": -8.22, "lowest_empty": -1.52}, "HSE06-D3(BJ)": {"highest_filled": -9.13, "lowest_empty": -1.36}}, "dipole_e_Å": -0.06, "angles_deg": {"Si81–O85–Si61": 141}}, {"state": "the arriving gas", "is": "a molecule of NOF", "lengths_Å": {"F112–N113": 1.54}, "stiff_vibrations_per_cm": [1940], "bonded_neighbours_Å": {"F112": "N113 1.54", "N113": "O114 1.13, F112 1.54"}, "bader_charges_e": {"F112": -0.39, "N113": 0.81}, "homo_lumo_gap_eV": {"r²SCAN+rVV10": 4.05, "HSE06-D3(BJ)": 5.61}}, {"state": "the adsorbed complex", "is": "a minimum off the path, the lowest that was found with the gas whole, which may lie at another site", "energy_eV": -0.51, "lengths_Å": {"F112–N113": 1.67, "F112–H102": 1.66, "F112–O98": 2.62}, "stiff_vibrations_per_cm": [2067, 3333], "bonded_neighbours_Å": {"O98": "H102 0.98, Si74 1.62", "H102": "O98 0.98", "F112": "N113 1.67", "N113": "O114 1.11, F112 1.67"}, "bader_charges_e": {"O98": -1.5, "H102": 0.67, "F112": -0.49, "N113": 0.92, "sum over the atoms from the gas": 0.02}, "gap_eV": {"r²SCAN+rVV10": 3.2, "HSE06-D3(BJ)": 4.79}, "dipole_e_Å": -0.06}, {"state": "the path's start", "is": "a minimum", "energy_eV": -0.42, "lengths_Å": {"Si81–F112": 3.61, "O85–N113": 3.26, "F112–N113": 1.69, "Si81–O85": 1.61}}, {"state": "intermediate 1", "is": "a minimum", "energy_eV": 0.15, "lengths_Å": {"Si81–F112": 1.83, "O85–N113": 2.27, "F112–N113": 1.91, "Si81–O85": 1.68}}, {"state": "saddle 1", "is": "a saddle", "energy_eV": 0.15, "lengths_Å": {"Si81–F112": 1.79, "O85–N113": 2.23, "F112–N113": 1.95, "Si81–O85": 1.7}, "angles_deg": {"N113–F112–Si81": 108, "O85–Si81–F112": 84, "F112–N113–O85": 68, "Si81–O85–N113": 100}, "imaginary_wavenumber_per_cm": 59, "stiff_vibrations_per_cm": [2147, 3755], "bonded_neighbours_Å": {"Si81": "O78 1.63, O57 1.68, O85 1.70, F111 1.64, F112 1.79", "O85": "Si61 1.63, Si81 1.70", "F112": "Si81 1.79", "N113": "O114 1.09"}, "bader_charges_e": {"Si81": 3.38, "O85": -1.56, "F112": -0.71, "N113": 0.98, "sum over the atoms from the gas": -0.13}, "gap_eV": {"r²SCAN+rVV10": 2.16, "HSE06-D3(BJ)": 3.41}, "dipole_e_Å": 0.26}, {"state": "intermediate 2", "is": "a minimum", "energy_eV": 0.09, "lengths_Å": {"Si81–F112": 1.65, "O85–N113": 1.99, "F112–N113": 2.25, "Si81–O85": 1.81}, "stiff_vibrations_per_cm": [2128, 3661], "bonded_neighbours_Å": {"Si81": "O78 1.64, O57 1.64, O85 1.81, F112 1.65, F111 1.69", "O85": "Si61 1.63, Si81 1.81", "F112": "Si81 1.65", "N113": "O114 1.09"}, "bader_charges_e": {"Si81": 3.38, "O85": -1.43, "F112": -0.82, "N113": 0.94, "sum over the atoms from the gas": -0.27}, "gap_eV": {"r²SCAN+rVV10": 2.13, "HSE06-D3(BJ)": 3.53}, "dipole_e_Å": 0.05}, {"state": "saddle 2", "is": "a saddle", "energy_eV": 0.16, "lengths_Å": {"Si81–F112": 1.58, "O85–N113": 1.67, "F112–N113": 2.82, "Si81–O85": 2.35}, "angles_deg": {"N113–F112–Si81": 95, "O85–Si81–F112": 73, "F112–N113–O85": 59, "Si81–O85–N113": 112}, "imaginary_wavenumber_per_cm": 48, "stiff_vibrations_per_cm": [1955, 3741], "bonded_neighbours_Å": {"Si81": "F112 1.58, F111 1.63, O57 1.60, O78 1.62", "O85": "Si61 1.65, N113 1.67", "F112": "Si81 1.58", "N113": "O114 1.12, O85 1.67"}, "bader_charges_e": {"Si81": 3.37, "O85": -1.15, "F112": -0.86, "N113": 0.75, "sum over the atoms from the gas": -0.52}, "gap_eV": {"r²SCAN+rVV10": 3.23, "HSE06-D3(BJ)": 4.75}, "dipole_e_Å": -0.04}, {"state": "the path's end", "is": "a minimum", "energy_eV": 0.16, "lengths_Å": {"Si81–F112": 1.57, "O85–N113": 1.6, "F112–N113": 2.8, "Si81–O85": 2.62}, "stiff_vibrations_per_cm": [1896, 3758], "bonded_neighbours_Å": {"Si81": "F112 1.57, F111 1.61, O57 1.60, O78 1.61", "O85": "N113 1.60, Si61 1.64", "F112": "Si81 1.57", "N113": "O114 1.13, O85 1.60"}, "bader_charges_e": {"Si81": 3.37, "O85": -1.1, "F112": -0.86, "N113": 0.7, "sum over the atoms from the gas": -0.58}, "gap_eV": {"r²SCAN+rVV10": 3.4, "HSE06-D3(BJ)": 4.89}, "dipole_e_Å": -0.04}]}, "structures": {"about": "Positions in Å of the reacting groups and the atoms that hold them, with the vacuum along +z. The minima and saddles are r²SCAN+rVV10's. The slab is periodic in its plane, so two bonded atoms may be printed a cell apart.", "the path's start": "O57 5.30 11.14 11.61; Si61 7.42 14.07 11.86; O78 3.78 13.13 12.41; Si81 5.13 12.30 12.71; O85 6.38 13.30 12.83; F111 4.94 11.59 14.11; F112 2.80 13.33 15.27; N113 4.19 14.27 15.04; O114 3.97 15.33 15.27", "saddle 1": "O57 5.42 11.38 11.58; Si61 7.37 14.03 11.86; O78 3.66 13.01 12.46; Si81 5.01 12.24 12.97; O85 6.33 13.30 12.89; F111 4.75 10.84 13.80; F112 4.78 12.93 14.60; N113 6.03 14.41 14.80; O114 5.44 15.33 14.70", "saddle 2": "O57 5.50 11.28 11.69; Si61 7.39 14.21 11.82; O78 3.65 12.97 12.53; Si81 4.74 11.86 12.97; O85 6.20 13.70 12.83; F111 3.83 10.60 13.43; F112 5.45 11.99 14.38; N113 6.01 14.74 14.12; O114 5.05 14.54 14.66", "the path's end": "O57 5.41 11.21 11.70; Si61 7.45 14.26 11.80; O78 3.62 12.91 12.54; Si81 4.65 11.76 12.98; O85 6.27 13.81 12.85; F111 3.78 10.52 13.53; F112 5.46 11.98 14.31; N113 6.37 14.62 14.22; O114 5.40 14.55 14.80"}, "run_times": ["r²SCAN+rVV10 relaxation, with the learned potential PET-MAD choosing the steps, 12 runs (111 to 114 atoms): 33 to 71 s each on 16 vCPUs (AMD EPYC, AMD EPYC 9755).", "r²SCAN+rVV10 single point, with a search for lower electronic states, 24 runs (111 to 114 atoms): 44 to 155 s each on 16 vCPUs (AMD EPYC, Intel Xeon).", "search for the lowest product with the learned potential PET-MAD and D3(BJ), 2 runs (114 atoms): 711 to 799 s each on 16 vCPUs (AMD EPYC).", "search for the step's paths with the learned potential PET-MAD and D3(BJ) (114 atoms): 5,250 s on 16 vCPUs (AMD EPYC).", "starts for a second search with the learned potential PET-MAD and D3(BJ) (114 atoms): 378 s on 8 vCPUs (Intel Xeon).", "searches for saddles and their ends with a learned potential, and not DFT (114 atoms): 356 s on one shared H100.", "single points on a second search's paths with the learned potential PET-MAD and D3(BJ) (114 atoms): 233 s on 4 vCPUs (AMD EPYC).", "r²SCAN+rVV10 relaxation of a molecule in the DFT code, with the learned potential PET-MAD choosing the steps (3 atoms): 26 s on 8 vCPUs (AMD EPYC).", "r²SCAN+rVV10 single point of a molecule in the DFT code, with a search for lower electronic states (3 atoms): 22 s on 8 vCPUs (AMD EPYC).", "r²SCAN+rVV10 search for saddles and their ends in the DFT code, with the learned potential PET-MAD choosing the steps (114 atoms): 2,414 s on 16 vCPUs (AMD EPYC).", "first guesses at the step's saddles with the learned potential PET-MAD and D3(BJ) (114 atoms): 431 s on 16 vCPUs (AMD EPYC).", "relaxations with a learned potential, and not DFT (114 atoms): 57 s on one shared H100.", "checks of the proposed structures with the learned potential PET-MAD and D3(BJ) (114 atoms): 38 s on 8 vCPUs (AMD EPYC).", "rev-vdW-DF2 single point of a molecule in the DFT code, with a search for lower electronic states (3 atoms): 15 s on 8 vCPUs (AMD EPYC).", "RPBE single point of a molecule in the DFT code, with a search for lower electronic states (3 atoms): 7 s on 8 vCPUs (AMD EPYC).", "HSE06-D3(BJ) single point of a molecule in the DFT code, with a search for lower electronic states (3 atoms): 19 s on 8 vCPUs (AMD EPYC).", "ωB97M-V single point of a molecule in the DFT code, with a search for lower electronic states (3 atoms): 43 s on 8 vCPUs (AMD EPYC).", "rev-vdW-DF2 single point, with a search for lower electronic states, 2 runs (111 to 114 atoms): 29 to 32 s each on 16 vCPUs (AMD EPYC).", "RPBE single point, with a search for lower electronic states, 2 runs (111 to 114 atoms): 22 to 24 s each on 16 vCPUs (AMD EPYC).", "HSE06-D3(BJ) single point, with a search for lower electronic states (111 atoms): 13 s on one H200.", "ωB97M-V single point, with a search for lower electronic states (111 atoms): 28 s on one H200.", "rev-vdW-DF2 single points on 4 structures in the DFT code, with a search for lower electronic states, 2 runs (114 atoms): 120 to 133 s each on 16 vCPUs (AMD EPYC).", "RPBE single points on 4 structures in the DFT code, with a search for lower electronic states, 2 runs (114 atoms): 83 to 97 s each on 16 vCPUs (AMD EPYC).", "HSE06-D3(BJ) single points on 4 structures in the DFT code, with a search for lower electronic states (114 atoms): 83 s on one H200.", "ωB97M-V single points on 4 structures in the DFT code, with a search for lower electronic states (114 atoms): 119 s on one H200.", "r²SCAN+rVV10 force constants by finite differences in the DFT code, 11 runs (111 to 114 atoms): 260 to 886 s each on 16 vCPUs (AMD EPYC, Intel Xeon).", "r²SCAN+rVV10 force constants by finite differences in the DFT code (3 atoms): 52 s on 8 vCPUs (AMD EPYC).", "r²SCAN+rVV10 search for a saddle and its ends in the DFT code, with the learned potential PET-MAD choosing the steps, 3 runs (114 atoms): 284 to 576 s each on 16 vCPUs (AMD EPYC, Intel Xeon).", "r²SCAN+rVV10 chain of points between two minima in the DFT code, with the learned potential PET-MAD choosing the steps, 2 runs (114 atoms): 480 to 481 s each on 16 vCPUs (AMD EPYC, Intel Xeon).", "HSE06-D3(BJ) single points on 4 structures in the DFT code, with a search for lower electronic states (114 atoms): 59 s on one H100.", "ωB97M-V single points on 4 structures in the DFT code, with a search for lower electronic states (114 atoms): 137 s on one H100.", "HSE06-D3(BJ) single point, with a search for lower electronic states (114 atoms): 24 s on one H100.", "ωB97M-V single point, with a search for lower electronic states (114 atoms): 39 s on one H100.", "single points of a molecule or a capped cluster in HSE06-D3(BJ), ωB97M-V, r²SCAN+rVV10, in a triple-zeta basis, in the DFT code, 7 runs (3 to 14 atoms): 3 to 34 s each on 8 vCPUs (AMD EPYC, Intel Xeon).", "CCSD(T) of a molecule or a capped cluster in a triple-zeta basis, with MP2 in a quadruple-zeta one, in the DFT code, 6 runs (11 to 14 atoms): 20 to 40 s each on 16 vCPUs (AMD EPYC).", "CCSD(T) of a molecule or a capped cluster in a triple-zeta basis, with MP2 in a quadruple-zeta one, in the DFT code (3 atoms): 5 s on 8 vCPUs (AMD EPYC)."]}